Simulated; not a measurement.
{"formula": "Sr2ZnF6", "space_group": "Cmce", "property": "effective masses", "method": {"name": "r²SCAN without spin–orbit coupling or phonons, as the bare bands' conductivity masses, averaged over each edge's carriers at 300 K", "program": "The DFT code and BoltzTraP2 26.3.1", "known_error": "We have no test on bands as narrow as its holes', whose masses depend strongly on the functional, and whose real carriers often hop as small polarons, while in our tests the electrons' masses of 12 semiconductors were 8% off HSE06's."}, "notes": ["A carrier's mass is the harmonic mean over directions.", "The distance to the next band is the least at one k-point, among the states within 0.1 eV of the edge.", "Values are capped at 50 mₑ. A heavier mass is only rough, and the interpolation's noise can make it far too light.", "Coordinates of k are in the reciprocal axes of the conventional cell.", "The remaining notes are on the crystal's structure and ground state.", "The gap of a halide in r²SCAN is typically 25 to 35% too narrow, by our tests."], "values": {"electron_mass_mₑ": 0.65, "electron_masses_by_direction_mₑ": {"along c": 0.6, "along a": 0.61, "along b": 0.75}, "electron_density_of_states_mass_mₑ": 0.64, "effective_density_of_conduction_states_at_300_K_per_cm3": 1.3e+19, "conduction_bottom_at": "Γ", "distance_to_the_next_conduction_band_eV": 2.98, "hole_mass_mₑ": 6.2, "hole_masses_by_direction_mₑ": {"along c": 4.0, "along a": 4.5, "along b": "over 50"}, "hole_density_of_states_mass_mₑ": 11, "effective_density_of_valence_states_at_300_K_per_cm3": 9.7e+20, "valence_top_at": "zone-boundary point k = (0, 1, 0)", "distance_to_the_next_valence_band_eV": 0.0}, "structure": {"cell": {"a": 5.466, "b": 15.97, "c": 5.764}, "sites": [["Sr", "8f", 0, 0.1586, 0.4989], ["Zn", "4a", 0, 0, 0], ["F", "8e", 0.25, 0.0414, 0.25], ["F", "8e", 0.25, 0.2428, 0.25], ["F", "8f", 0, 0.1147, 0.8986]], "relaxed_in": "r²SCAN", "starting_structure": "a calculated one from the Alexandria database"}, "ground_state": {"method": "r²SCAN", "program": "dft", "energy_above_hull_meV_per_atom": 31, "magnetic_order": "none"}, "notes_on_the_results": {"notes": ["Holes, whose edge lies at the zone-boundary point k = (0, 1, 0): 3.97 mₑ along c, 4.52 along a and 80 along b, with a harmonic mean of 6.18. Their density-of-states mass, with all bands and valleys, is 11.4 mₑ. At the edge's own wavevector, the next band lies 0.20 eV lower. Among the states within 0.1 eV of the edge, that vertical distance falls to zero."]}, "run_times": {"this_property": ["r²SCAN single point with band energies, 5 runs (18 atoms, 36 k-points): from 9 s (bands at 50 k-points) to 39 s (bands at 259 k-points) on 16 vCPUs (AMD EPYC), summing to 1.8 min.", "BoltzTraP2, band interpolation and Boltzmann transport (18 atoms, 4 bands, 550 irreducible k-points): 6 s on 4 vCPUs (AMD EPYC).", "Together these used 29 vCPU-minutes."]}}